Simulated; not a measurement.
{"formula": "MoCrCo2", "space_group": "P4/mmm", "property": "Bader charges", "method": {"name": "r²SCAN, with Bader's analysis of the density", "program": "our DFT code", "known_error": "In our tests on over 100 crystals, our DFT code's and VASP's mean charges of an element differed by 0.01 e in the median, and by about 0.3 e at most, in perchlorates, where our DFT code's match a calculation with all the electrons."}, "notes": ["Sites are numbered by element in the order of the structure's list, and are given only where an element's atoms differ by 0.05 e or more.", "A range is over the atoms of one site, which the magnetic order or its distortion makes unlike.", "A Bader charge is not an oxidation state: in a salt it's usually smaller, and in an alloy it also counts how the atoms share the space.", "Our own script averages the atoms' charges, and gives any maximum of the density on a bond between two like atoms of a non-metal or metalloid to those atoms.", "Electrons between the atoms, as in an electride, count as an atom's unless the density has a maximum there.", "The remaining notes are on the crystal's structure and ground state.", "r²SCAN puts the magnetic metals Cr, Fe and Co too low in energy beside many of their compounds, so one that has been made can seem unstable, most of all where that element is among its competing phases.", "r²SCAN can give a metal moments that are too large, or that the real one lacks, and can choose the wrong order."], "structure": {"cell": {"a": 3.706, "c": 3.57}, "sites": [["Mo", "1a", 0, 0, 0], ["Cr", "1c", 0.5, 0.5, 0], ["Co", "2e", 0, 0.5, 0.5]], "relaxed_in": "r²SCAN", "starting_structure": "a calculated one from the Alexandria database"}, "values": {"mean_charges_e": {"Mo": 0.3, "Cr": 0.58, "Co": -0.44}, "charges_of_unlike_sites_e": {"Co": {"from": -0.47, "to": -0.41}}, "mean_basin_volumes_Å3": {"Mo": 14.2, "Cr": 10.4, "Co": 12.2}}, "ground_state": {"method": "r²SCAN", "program": "our DFT code", "energy_above_hull_meV_per_atom": 195, "magnetic_order": "ferrimagnetic"}, "run_times": {"this_property": ["Our DFT code, r²SCAN single point with Bader charges (8 atoms, 968 k-points, spin-polarised): 1.7 min on 4 vCPUs (Intel Xeon)."]}}